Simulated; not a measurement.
{"formula": "RbInHfF6", "space_group": "P-31c", "property": "band gap", "method": {"name": "HSE06, without phonons or spin–orbit coupling, but for the values that name the coupling", "program": "dft", "known_error": "In our tests on 31 oxides and halides of Zn, Cd, Ga, In, Ge, Sn or Sb, HSE06's gap was nearly always narrower than the measured one, by 0.55 eV on average."}, "notes": ["The change that spin–orbit coupling makes to the gap is from HSE06 made self-consistent with it."], "values": {"band_gap_eV": 3.27, "gap_type": "direct", "valence_top_at": "Γ", "conduction_bottom_at": "Γ", "least_direct_gap_eV": 3.27, "band_gap_with_spin_orbit_eV": 3.26, "least_direct_gap_with_spin_orbit_eV": 3.26}, "structure": {"cell": {"a": 6.835, "c": 8.112}, "sites": [["Rb", "2c", "1/3", "2/3", 0.25], ["In", "2b", 0, 0, 0], ["Hf", "2d", "2/3", "1/3", 0.25], ["F", "12i", 0.098, 0.4173, 0.6112]], "relaxed_in": "r²SCAN", "starting_structure": "a calculated one from the Alexandria database"}, "ground_state": {"method": "r²SCAN", "program": "dft", "energy_above_hull_meV_per_atom": 71, "band_gap_eV": 2.63, "band_gap_with_spin_orbit_eV": 2.62, "magnetic_order": "none"}, "run_times": {"this_property": ["HSE06 single point, 2 runs (18 atoms): 10 s (18 k-points) and 11 s (48 k-points) on 16 vCPUs.", "HSE06+SOC single point (18 atoms, 18 k-points): 87 s on 16 vCPUs (Intel Xeon).", "Together these used 29 vCPU-minutes."]}}